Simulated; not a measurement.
{"formula": "CdGeAs2", "space_group": "I-42d", "property": "the thermal expansion, the Grüneisen parameter, and the volume and bulk modulus when warm", "method": {"name": "quasi-harmonic phonons, starting from the crystal as relaxed in r²SCAN+rVV10", "program": "The DFT code; the learned potential PET-OMAD; the learned potential PET-MAD; the learned potential PET-OMat", "settings": {"functional": "r2SCAN", "axes": false}, "run_in": "r²SCAN+rVV10", "by_quantity": ["bulk modulus: r²SCAN+rVV10, Reuss's bound at 300 K", "Grüneisen parameter: r²SCAN+rVV10, quasi-harmonic to first order, at 300 K", "heat capacity: r²SCAN+rVV10, quasi-harmonic to first order, at constant pressure, with the electrons' part, if any, at 300 K", "linear thermal expansion: r²SCAN+rVV10, quasi-harmonic to first order, at 300 K; a mean over directions", "mean linear thermal expansion: r²SCAN+rVV10, quasi-harmonic to first order; a mean over directions"], "in_general": "Phonons at a few wavevectors are calculated with the crystal pulled and pushed, after relaxing it in the chosen functional. Grüneisen's relation gives the expansion, at the volume of 0 K. Further anharmonicity and magnetic disorder are left out. For 50 simple crystals at 300 K, PBEsol and r²SCAN were typically 5–10% off measurement, and one time in ten a quarter off (Adachi, 2009; Corruccini and Gniewek, 1961; others). The DFT code gives the forces and stresses. Our own scripts take the compliance and the phonons by finite differences, and sum over the modes. Learned potentials, on structures that they relaxed, usually guide the choice of wavevectors and swelling.", "caveats": ["Learned potentials only chose its wavevectors and screened its stability.", "This first-order formula was chosen here over the full quasi-harmonic one because it matched measured expansions better, and this crystal may have been among those compared."]}, "values": {"mean_linear_thermal_expansion_at_300_K_by_r²SCAN+rVV10_in_10⁻⁶/K": 6.1, "mean_linear_thermal_expansion_from_300_to_1000_K_by_r²SCAN+rVV10_in_10⁻⁶/K": 6.6, "mean_Grüneisen_parameter_at_300_K_by_r²SCAN+rVV10": 0.74, "thermal_pressure_coefficient_at_300_K_by_r²SCAN+rVV10_in_MPa/K": 1.15, "Reuss_bulk_modulus_at_300_K_by_r²SCAN+rVV10_in_GPa": "62.2 (and 63.9 at 0 K without vibrations)", "heat_capacity_at_constant_pressure_at_300_K_by_r²SCAN+rVV10_in_J/(K·mol_of_atoms)": 23.6, "volume_at_300_K_with_vibrations_by_r²SCAN+rVV10_in_Å³_per_atom": "25.1 (and 24.93 without them)", "mean_linear_thermal_expansion_at_300_K_in_the_full_quasi-harmonic_approximation_by_r²SCAN+rVV10_in_10⁻⁶/K": 6.3, "share_of_the_positive_part_of_the_expansion_at_300_K_that_modes_with_a_negative_Grüneisen_parameter_cancel_by_r²SCAN+rVV10_in_%": 17}, "structure": {"cell": {"a": 5.956, "c": 11.243}, "sites": [["Cd", "4a", 0, 0, 0], ["Ge", "4b", 0, 0, 0.5], ["As", "8d", 0.2784, 0.25, 0.125]], "relaxed_in": "r²SCAN+rVV10", "starting_structure": "a calculated one from the Materials Project"}, "notes_on_the_results": {"notes": ["Thermal expansion, quasi-harmonic to first order, in the DFT code with r²SCAN+rVV10. The phonons are frozen waves at 3 special wavevectors, in supercells of up to 32 atoms, with the crystal pulled and pushed by up to 0.8%. As a check, another set that samples the zone more coarsely (3 special wavevectors, in supercells of up to 32 atoms) gives a mean coefficient of 6.0 × 10⁻⁶/K and a mean Grüneisen parameter of 0.72. Both sets were chosen by the learned potentials PET-OMAD and PET-MAD, which give 6.1 and 5.0 × 10⁻⁶/K for the mean coefficient, on structures that the potentials relaxed and DFT didn't.", "At 300 K the mean linear coefficient is 6.1 × 10⁻⁶/K. The mean coefficient is 2.8 at 100 K, 5.3 at 200 K, 6.4 at 400 K, 6.5 at 500 K, 6.6 at 700 K, 6.7 at 1000 K and 6.8 at 1300 K, and averages 6.6 from 300 to 1000 K. The modes and the stiffness are kept as at 0 K, so a real crystal's coefficient usually rises further when hot.", "At 300 K the coefficient is the mean Grüneisen parameter, 0.74, times the heat capacity, 1.56 J/(K cm³), over three times the bulk modulus, 63.0 GPa by Reuss's bound, all at the volume that zero-point motion gives at 0 K. The first two multiply to the thermal pressure coefficient, by which the pressure rises at fixed volume: 1.15 MPa/K. The full quasi-harmonic approximation, which lets the crystal soften as it swells and here, as a simplification, takes each frequency as a straight line in the strain, gives 6.3 × 10⁻⁶/K, which is no surer.", "The lowest third of the modes, at 60 cm⁻¹ on average and with 46% of their kinetic energy on Cd, have a Grüneisen parameter of −0.39, and add −1.1 × 10⁻⁶/K to the mean coefficient. For the middle third (167 cm⁻¹, 58% on As) those are 1.25 and 3.5, and for the highest (249 cm⁻¹, 57% on As) 1.43 and 3.7. In the coarser set of wavevectors the parameters differ from these by up to 0.05, and the frequencies by up to 1%. Modes with a negative Grüneisen parameter cancel 17% of what the rest adds. In the coarser set that share is 20%.", "Zero-point motion changes the static crystal's volume by +0.35%, and warming to 300 K by a further +0.32%, which makes 25.10 Å³ per atom. That takes the bulk modulus from the static crystal's 63.9 GPa to 62.2. The heat capacity at 300 K is 23.5 J/(K·mol of atoms) at constant volume, and 23.6 at constant pressure.", "The calculated modes' frequencies follow, in cm⁻¹ at the volume of 0 K, with each one's Grüneisen parameter under an even pressure in brackets. At q = (1/4, 0, 1/4), which stands for 25.0% of the zone: 30 (−0.31), 38 (−0.20), 48 (−1.53), 52 (−0.99), 61 (0.78), 72 (0.01), 75 (0.35), 90 (0.07), 91 (0.01), 146 (1.30), 154 (1.31), 172 (1.12), 182 (1.32), 193 (1.43), 198 (1.27), 202 (1.44), 206 (1.34), 210 (1.43), 249 (1.51), 254 (1.48), 257 (1.49), 262 (1.57), 269 (1.42), 274 (1.33). At q = (1/4, 0, 3/4), which stands for 25.0% of the zone: 41 (−0.77), 46 (−0.85), 48 (−1.10), 57 (−0.80), 61 (0.04), 67 (−0.35), 78 (−0.30), 79 (−0.17), 106 (1.01), 141 (1.10), 151 (1.40), 162 (1.48), 182 (1.40), 190 (1.51), 199 (1.28), 204 (1.42), 210 (1.34), 216 (1.38), 252 (1.48), 257 (1.45), 262 (1.54), 262 (1.46), 269 (1.32), 270 (1.33). At q = (1/2, 1/4, 1/4), which stands for 50.0% of the zone: 43 (−1.28), 46 (−0.92), 50 (−0.60), 57 (−0.24), 62 (−0.04), 67 (−0.17), 78 (0.07), 89 (0.10), 121 (1.17), 137 (1.21), 153 (1.12), 161 (1.04), 180 (1.43), 190 (1.43), 197 (1.37), 202 (1.40), 210 (1.40), 215 (1.45), 250 (1.47), 254 (1.48), 260 (1.43), 264 (1.51), 267 (1.45), 270 (1.32). Here q is in the reciprocal axes of the conventional cell.", "In DFT the crystal is stable at the wavevectors that were calculated, near the volume that zero-point motion gives it, and hasn't been tested elsewhere. The electrons are smeared by 0.25 eV, which can hide an instability that comes from states near the Fermi level. The crystal is stable throughout the zone in the learned potentials PET-OMAD, PET-MAD and PET-OMat, on structures that the potentials relaxed and DFT didn't. Left out are defects, melting and other changes of phase, and any anharmonicity beyond the modes' shift with strain."]}, "run_times": {"this_calculation": ["The learned potential PET-OMAD, relaxation, and quasi-harmonic phonons in supercells (8-atom unit cell): 48 s on 4 vCPUs (AMD EPYC).", "The learned potential PET-MAD, relaxation, and quasi-harmonic phonons in supercells (8-atom unit cell): 72 s on 4 vCPUs (AMD EPYC).", "The learned potential PET-OMat, relaxation, and quasi-harmonic phonons in supercells (8-atom unit cell): 48 s on 4 vCPUs (AMD EPYC).", "r²SCAN+rVV10 single point, 10 runs (8 atoms, 432 k-points): 82 s to 1.8 min each on 4 vCPUs, summing to 16 min.", "r²SCAN+rVV10 single point, 126 runs (32 atoms): from 92 s (32 k-points) to 5.9 min (48 k-points) on 16 vCPUs, summing to 5.4 h.", "Together these used 88 vCPU-hours."]}}